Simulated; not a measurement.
{"material": "amorphous Be₀.₆Ti₀.₄O₁.₄ on 4H-SiC", "family": "amorphous insulators on GaN and silicon carbide", "design": {"channel": "4H-SiC", "host": "Be", "guest": "Ti", "share": 0.4, "nitrogen": 0}, "what": "one periodic stack of amorphous Be₀.₆Ti₀.₄O₁.₄ and 4H-SiC(0001), with two interfaces", "formula": "Be29Ti19C120H24O79Si120", "method": "Quenched from the melt with the learned potential PET-MAD, and partly relaxed in r²SCAN with the channel's inner planes held. The barriers use this stack's line-up, HSE06 edges for the channel, and dielectric-dependent PBE0 edges for the vibrating glass. The channel is two mirrored halves, whose backs are capped with hydrogen and face each other across a gap.", "check_against_measurements": {"summary": "Barriers for holes were compared with 18 photoemission values from three groups, mostly of simple oxides on GaN. A change of insulator within one group's values was 0.63 eV off, against 1.03 eV for predicting no change, but among the metal oxides alone it was hardly better than predicting no change. Barriers for electrons failed the same check (1.6 eV off, no better than no change), and oxynitrides, the interface's own dipole and the other properties are unchecked.", "properties": {"barrier for holes": {"bar": "missed, with an error in a change of 0.63 eV, where 0.5 was allowed and predicting no change gives 1.03", "least_change_taken_as_resolved": "0.65 eV"}}, "failed": {"barrier for electrons": "an error in a change of 1.63 eV, against a bar of 0.50 and 1.60 for predicting no change"}}, "known_limit": "Against 12 measured cases on GaN and SiC, ten of this method's conduction edges were within about 0.8 eV, as often high as low. MgO's was about 3 eV too low, and that of an oxide of Al and Ti 1.5 eV too high. So a change in the barrier for electrons between insulators was no better than predicting none.", "caveats": ["By our own rule, a cell is partly crystallised if its cations' strongest Bragg peak is over half a perfect crystal's. Glassy ones have 0.15 to 0.4 of it, and some lie between.", "The hybrid's gaps of these glasses can miss those of real films by about 2 eV either way. Silica's is 9.9 eV against a measured 8.9 (Afanas'ev and Stesmans, 2000), and MgO's barriers on GaN are 2.3 eV for holes and 0.1 for electrons, against a measured 1.2 and 2.8 (Supardan and colleagues, 2019)."], "quench_ps": 14.4, "partly_crystallised": false, "strongest_bragg_peak_of_the_cations": 0.329, "barriers_ev": {"electrons": -0.363, "holes": 2.487}, "r2scan_gap_at_one_k_point_ev": 1.72, "largest_force_left_ev_angstrom": 0.093, "structure_from_learned_potential": {"lattice_angstrom": [[9.228, 5.328, 0.0], [-9.228, 5.328, 0.0], [0.0, 0.0, 43.961]], "sites_fractional": [["Si", 0.9964, 0.497, 0.6224], ["Si", 0.1668, 0.8353, 0.6231], ["Si", 0.0021, 0.0001, 0.6247], ["Si", 0.1638, 0.3314, 0.6235], ["Si", 0.3276, 0.6654, 0.6225], ["Si", 0.3314, 0.1679, 0.6223], ["Si", 0.4977, 0.4975, 0.6242], ["Si", 0.6577, 0.8248, 0.6243], ["Si", 0.4959, 0.9977, 0.6229], ["Si", 0.6616, 0.3314, 0.6238], ["Si", 0.8299, 0.6637, 0.6253], ["Si", 0.8288, 0.1673, 0.6236], ["C", 0.1626, 0.6657, 0.6086], ["C", 0.3317, 0.0013, 0.6084], ["C", 0.1648, 0.1671, 0.6084], ["C", 0.3315, 0.4997, 0.6098], ["C", 0.4958, 0.8307, 0.6088], ["C", 0.4978, 0.3333, 0.6087], ["C", 0.6645, 0.6633, 0.6095], ["C", 0.8293, 0.9966, 0.6118], ["C", 0.6623, 0.1651, 0.6091], ["C", 0.83, 0.4977, 0.6097], ["C", 0.9969, 0.8307, 0.6101], ["C", 0.998, 0.3312, 0.6088], ["Si", 0.1659, 0.6666, 0.5659], ["Si", 0.3331, 0.0004, 0.5659], ["Si", 0.1663, 0.1668, 0.566], ["Si", 0.3332, 0.4998, 0.5664], ["Si", 0.4994, 0.8328, 0.5661], ["Si", 0.4998, 0.3336, 0.5661], ["Si", 0.6665, 0.6659, 0.5666], ["Si", 0.8325, 0.9992, 0.5673], ["Si", 0.6658, 0.1665, 0.5663], ["Si", 0.8325, 0.4998, 0.5665], ["Si", 0.9991, 0.8326, 0.5668], ["Si", 0.9997, 0.3327, 0.5661], ["C", 0.1667, 0.5, 0.5519], ["C", 0.3333, 0.8333, 0.5519], ["C", 0.1667, 1.0, 0.5519], ["C", 0.3333, 0.3333, 0.5519], ["C", 0.5, 0.6667, 0.5519], ["C", 0.5, 0.1667, 0.5519], ["C", 0.6667, 0.5, 0.5519], ["C", 0.8333, 0.8333, 0.5519], ["C", 0.6667, 1.0, 0.5519], ["C", 0.8333, 0.3333, 0.5519], ["C", 0.0, 0.6667, 0.5519], ["C", 0.0, 0.1667, 0.5519], ["Si", 0.1667, 0.5, 0.5088], ["Si", 0.3333, 0.8333, 0.5088], ["Si", 0.1667, 1.0, 0.5088], ["Si", 0.3333, 0.3333, 0.5088], ["Si", 0.5, 0.6667, 0.5088], ["Si", 0.5, 0.1667, 0.5088], ["Si", 0.6667, 0.5, 0.5088], ["Si", 0.8333, 0.8333, 0.5088], ["Si", 0.6667, 1.0, 0.5088], ["Si", 0.8333, 0.3333, 0.5088], ["Si", 0.0, 0.6667, 0.5088], ["Si", 0.0, 0.1667, 0.5088], ["C", 0.1667, 0.6667, 0.4945], ["C", 0.3333, 0.0, 0.4945], ["C", 0.1667, 0.1667, 0.4945], ["C", 0.3333, 0.5, 0.4945], ["C", 0.5, 0.8333, 0.4945], ["C", 0.5, 0.3333, 0.4945], ["C", 0.6667, 0.6667, 0.4945], ["C", 0.8333, 0.0, 0.4945], ["C", 0.6667, 0.1667, 0.4945], ["C", 0.8333, 0.5, 0.4945], ["C", 0.0, 0.8333, 0.4945], ["C", 0.0, 0.3333, 0.4945], ["Si", 0.1667, 0.6667, 0.4515], ["Si", 0.3333, 0.0, 0.4515], ["Si", 0.1667, 0.1667, 0.4515], ["Si", 0.3333, 0.5, 0.4515], ["Si", 0.5, 0.8333, 0.4515], ["Si", 0.5, 0.3333, 0.4515], ["Si", 0.6667, 0.6667, 0.4515], ["Si", 0.8333, 0.0, 0.4515], ["Si", 0.6667, 0.1667, 0.4515], ["Si", 0.8333, 0.5, 0.4515], ["Si", 0.0, 0.8333, 0.4515], ["Si", 0.0, 0.3333, 0.4515], ["C", 1.0, 0.5, 0.4374], ["C", 0.1667, 0.8333, 0.4374], ["C", 0.0, 0.0, 0.4374], ["C", 0.1667, 0.3333, 0.4374], ["C", 0.3333, 0.6667, 0.4374], ["C", 0.3333, 0.1667, 0.4374], ["C", 0.5, 0.5, 0.4374], ["C", 0.6667, 0.8333, 0.4374], ["C", 0.5, 1.0, 0.4374], ["C", 0.6667, 0.3333, 0.4374], ["C", 0.8333, 0.6667, 0.4374], ["C", 0.8333, 0.1667, 0.4374], ["Si", 1.0, 0.5, 0.3943], ["Si", 0.1667, 0.8333, 0.3943], ["Si", 0.0, 0.0, 0.3943], ["Si", 0.1667, 0.3333, 0.3943], ["Si", 0.3333, 0.6667, 0.3943], ["Si", 0.3333, 0.1667, 0.3943], ["Si", 0.5, 0.5, 0.3943], ["Si", 0.6667, 0.8333, 0.3943], ["Si", 0.5, 1.0, 0.3943], ["Si", 0.6667, 0.3333, 0.3943], ["Si", 0.8333, 0.6667, 0.3943], ["Si", 0.8333, 0.1667, 0.3943], ["C", 0.1667, 0.6667, 0.3799], ["C", 0.3333, 0.0, 0.3799], ["C", 0.1667, 0.1667, 0.3799], ["C", 0.3333, 0.5, 0.3799], ["C", 0.5, 0.8333, 0.3799], ["C", 0.5, 0.3333, 0.3799], ["C", 0.6667, 0.6667, 0.3799], ["C", 0.8333, 0.0, 0.3799], ["C", 0.6667, 0.1667, 0.3799], ["C", 0.8333, 0.5, 0.3799], ["C", 0.0, 0.8333, 0.3799], ["C", 0.0, 0.3333, 0.3799], ["H", 0.1667, 0.6667, 0.3556], ["H", 0.3333, 0.0, 0.3556], ["H", 0.1667, 0.1667, 0.3556], ["H", 0.3333, 0.5, 0.3556], ["H", 0.5, 0.8333, 0.3556], ["H", 0.5, 0.3333, 0.3556], ["H", 0.6667, 0.6667, 0.3556], ["H", 0.8333, 0.0, 0.3556], ["H", 0.6667, 0.1667, 0.3556], ["H", 0.8333, 0.5, 0.3556], ["H", 0.0, 0.8333, 0.3556], ["H", 0.0, 0.3333, 0.3556], ["Si", 0.009, 0.5028, 0.0004], ["Si", 0.1708, 0.8396, 0.9999], ["Si", 0.0031, 0.0053, 0.0007], ["Si", 0.1659, 0.3322, 0.0012], ["Si", 0.3328, 0.6712, 0.9993], ["Si", 0.3329, 0.1705, 0.0007], ["Si", 0.5031, 0.5099, 0.9959], ["Si", 0.6748, 0.841, 1.0], ["Si", 0.501, 0.0075, 0.9999], ["Si", 0.6742, 0.3426, 0.9994], ["Si", 0.8362, 0.6701, 0.0001], ["Si", 0.838, 0.1747, 0.0009], ["C", 0.1688, 0.6726, 0.0146], ["C", 0.336, 0.0048, 0.015], ["C", 0.169, 0.1694, 0.0158], ["C", 0.3346, 0.5034, 0.0129], ["C", 0.5032, 0.8391, 0.0126], ["C", 0.5038, 0.3404, 0.012], ["C", 0.669, 0.6705, 0.0139], ["C", 0.8378, 0.0078, 0.0149], ["C", 0.6689, 0.1722, 0.0137], ["C", 0.8399, 0.505, 0.0141], ["C", 0.0021, 0.8368, 0.0139], ["C", 0.0029, 0.3365, 0.016], ["Si", 0.1668, 0.6676, 0.0573], ["Si", 0.3338, 0.0006, 0.0575], ["Si", 0.1669, 0.167, 0.0579], ["Si", 0.3341, 0.5008, 0.0565], ["Si", 0.5004, 0.8342, 0.0566], ["Si", 0.5008, 0.3353, 0.0562], ["Si", 0.6665, 0.6668, 0.0568], ["Si", 0.8342, 0.0014, 0.0575], ["Si", 0.6668, 0.1676, 0.0571], ["Si", 0.8345, 0.5008, 0.0571], ["Si", 0.0002, 0.8337, 0.0571], ["Si", 0.0005, 0.3337, 0.058], ["C", 0.1667, 0.5, 0.0715], ["C", 0.3333, 0.8333, 0.0715], ["C", 0.1667, 1.0, 0.0715], ["C", 0.3333, 0.3333, 0.0715], ["C", 0.5, 0.6667, 0.0715], ["C", 0.5, 0.1667, 0.0715], ["C", 0.6667, 0.5, 0.0715], ["C", 0.8333, 0.8333, 0.0715], ["C", 0.6667, 1.0, 0.0715], ["C", 0.8333, 0.3333, 0.0715], ["C", 0.0, 0.6667, 0.0715], ["C", 0.0, 0.1667, 0.0715], ["Si", 0.1667, 0.5, 0.1145], ["Si", 0.3333, 0.8333, 0.1145], ["Si", 0.1667, 1.0, 0.1145], ["Si", 0.3333, 0.3333, 0.1145], ["Si", 0.5, 0.6667, 0.1145], ["Si", 0.5, 0.1667, 0.1145], ["Si", 0.6667, 0.5, 0.1145], ["Si", 0.8333, 0.8333, 0.1145], ["Si", 0.6667, 1.0, 0.1145], ["Si", 0.8333, 0.3333, 0.1145], ["Si", 0.0, 0.6667, 0.1145], ["Si", 0.0, 0.1667, 0.1145], ["C", 0.1667, 0.6667, 0.1289], ["C", 0.3333, 0.0, 0.1289], ["C", 0.1667, 0.1667, 0.1289], ["C", 0.3333, 0.5, 0.1289], ["C", 0.5, 0.8333, 0.1289], ["C", 0.5, 0.3333, 0.1289], ["C", 0.6667, 0.6667, 0.1289], ["C", 0.8333, 0.0, 0.1289], ["C", 0.6667, 0.1667, 0.1289], ["C", 0.8333, 0.5, 0.1289], ["C", 0.0, 0.8333, 0.1289], ["C", 0.0, 0.3333, 0.1289], ["Si", 0.1667, 0.6667, 0.1718], ["Si", 0.3333, 0.0, 0.1718], ["Si", 0.1667, 0.1667, 0.1718], ["Si", 0.3333, 0.5, 0.1718], ["Si", 0.5, 0.8333, 0.1718], ["Si", 0.5, 0.3333, 0.1718], ["Si", 0.6667, 0.6667, 0.1718], ["Si", 0.8333, 0.0, 0.1718], ["Si", 0.6667, 0.1667, 0.1718], ["Si", 0.8333, 0.5, 0.1718], ["Si", 0.0, 0.8333, 0.1718], ["Si", 0.0, 0.3333, 0.1718], ["C", 1.0, 0.5, 0.186], ["C", 0.1667, 0.8333, 0.186], ["C", 0.0, 0.0, 0.186], ["C", 0.1667, 0.3333, 0.186], ["C", 0.3333, 0.6667, 0.186], ["C", 0.3333, 0.1667, 0.186], ["C", 0.5, 0.5, 0.186], ["C", 0.6667, 0.8333, 0.186], ["C", 0.5, 1.0, 0.186], ["C", 0.6667, 0.3333, 0.186], ["C", 0.8333, 0.6667, 0.186], ["C", 0.8333, 0.1667, 0.186], ["Si", 1.0, 0.5, 0.2291], ["Si", 0.1667, 0.8333, 0.2291], ["Si", 0.0, 0.0, 0.2291], ["Si", 0.1667, 0.3333, 0.2291], ["Si", 0.3333, 0.6667, 0.2291], ["Si", 0.3333, 0.1667, 0.2291], ["Si", 0.5, 0.5, 0.2291], ["Si", 0.6667, 0.8333, 0.2291], ["Si", 0.5, 1.0, 0.2291], ["Si", 0.6667, 0.3333, 0.2291], ["Si", 0.8333, 0.6667, 0.2291], ["Si", 0.8333, 0.1667, 0.2291], ["C", 0.1667, 0.6667, 0.2434], ["C", 0.3333, 0.0, 0.2434], ["C", 0.1667, 0.1667, 0.2434], ["C", 0.3333, 0.5, 0.2434], ["C", 0.5, 0.8333, 0.2434], ["C", 0.5, 0.3333, 0.2434], ["C", 0.6667, 0.6667, 0.2434], ["C", 0.8333, 0.0, 0.2434], ["C", 0.6667, 0.1667, 0.2434], ["C", 0.8333, 0.5, 0.2434], ["C", 0.0, 0.8333, 0.2434], ["C", 0.0, 0.3333, 0.2434], ["H", 0.1667, 0.6667, 0.2678], ["H", 0.3333, 0.0, 0.2678], ["H", 0.1667, 0.1667, 0.2678], ["H", 0.3333, 0.5, 0.2678], ["H", 0.5, 0.8333, 0.2678], ["H", 0.5, 0.3333, 0.2678], ["H", 0.6667, 0.6667, 0.2678], ["H", 0.8333, 0.0, 0.2678], ["H", 0.6667, 0.1667, 0.2678], ["H", 0.8333, 0.5, 0.2678], ["H", 0.0, 0.8333, 0.2678], ["H", 0.0, 0.3333, 0.2678], ["O", 0.0011, 0.494, 0.6599], ["O", 0.3853, 0.9725, 0.7207], ["O", 0.3058, 0.6475, 0.7674], ["O", 0.093, 0.82, 0.8576], ["O", 0.3571, 0.5834, 0.9127], ["Be", 0.0387, 0.6609, 0.7228], ["O", 0.8635, 0.4928, 0.7133], ["O", 0.6202, 0.7848, 0.6605], ["O", 0.0706, 0.4273, 0.8154], ["O", 0.3656, 0.1651, 0.8697], ["O", 0.169, 0.1716, 0.9144], ["Be", 0.7443, 0.8119, 0.8838], ["O", 0.0346, 0.0146, 0.6606], ["O", 0.2086, 0.4066, 0.8667], ["Be", 0.3375, 0.4683, 0.8893], ["O", 0.6428, 0.1205, 0.8203], ["Ti", 0.8339, 0.3194, 0.6894], ["Be", 0.9692, 0.8678, 0.8469], ["Be", 0.6128, 0.6043, 0.7527], ["O", 0.8697, 0.9726, 0.9071], ["Be", 0.1777, 0.1109, 0.6759], ["O", 0.4925, 0.3092, 0.709], ["O", 0.9275, 0.5283, 0.8574], ["O", 0.0401, 0.6222, 0.7585], ["O", 0.4491, 0.5061, 0.7667], ["O", 0.7009, 0.3606, 0.9617], ["O", 0.4716, 0.4502, 0.8971], ["O", 0.191, 0.8444, 0.6598], ["Be", 0.7716, 0.5161, 0.9453], ["Ti", 0.1453, 0.0563, 0.7982], ["O", 0.8369, 0.7494, 0.8664], ["O", 0.0174, 0.8455, 0.9144], ["Ti", 0.8036, 0.6306, 0.7044], ["Be", 0.4221, 0.2112, 0.7816], ["O", 0.6592, 0.7536, 0.7756], ["Ti", 0.0136, 0.2863, 0.7857], ["Ti", 0.157, 0.3318, 0.7026], ["O", 0.1226, 0.6824, 0.9115], ["O", 0.5573, 0.9506, 0.7638], ["Be", 0.1714, 0.6595, 0.7798], ["O", 0.1701, 0.6794, 0.7045], ["O", 0.492, 0.4836, 0.6618], ["O", 0.4086, 0.2884, 0.8102], ["Be", 0.1778, 0.8286, 0.8284], ["Ti", 0.5143, 0.1761, 0.726], ["O", 0.8345, 0.6633, 0.9625], ["O", 0.5588, 0.2169, 0.7681], ["O", 0.2787, 0.1403, 0.7635], ["O", 0.1953, 0.8624, 0.963], ["Ti", 0.5763, 0.9606, 0.8472], ["Be", 0.1568, 0.1009, 0.7402], ["Be", 0.1558, 0.1615, 0.9502], ["Be", 0.4759, 0.8978, 0.7342], ["Be", 0.0314, 0.1555, 0.8468], ["O", 0.1516, 0.3516, 0.7573], ["Be", 0.0057, 0.3257, 0.9502], ["O", 0.8436, 0.1999, 0.9633], ["O", 0.8471, 0.4932, 0.8063], ["O", 0.6472, 0.3331, 0.6609], ["Be", 0.2144, 0.4524, 0.8336], ["O", 0.2433, 0.9773, 0.812], ["O", 0.3081, 0.6607, 0.6604], ["Be", 0.7813, 0.4552, 0.8386], ["O", 0.3157, 0.6743, 0.9628], ["O", 0.6822, 0.1935, 0.7144], ["O", 0.5546, 0.2159, 0.9118], ["Be", 0.4543, 0.2597, 0.8422], ["O", 0.0101, 0.0112, 0.9635], ["O", 0.4798, 0.9773, 0.6598], ["O", 0.7301, 0.5546, 0.7545], ["O", 0.8528, 0.3038, 0.7693], ["Be", 0.513, 0.5906, 0.9263], ["Be", 0.0105, 0.5428, 0.8245], ["Be", 0.4256, 0.0776, 0.891], ["O", 0.6699, 0.717, 0.9137], ["O", 0.0627, 0.0354, 0.8564], ["Be", 0.1499, 0.83, 0.9275], ["O", 0.0564, 0.3845, 0.9167], ["Ti", 0.845, 0.9118, 0.7803], ["O", 0.321, 0.5024, 0.7132], ["O", 0.4691, 0.7969, 0.7089], ["O", 0.464, 0.978, 0.8724], ["Ti", 0.9573, 0.6808, 0.8841], ["O", 0.5087, 0.525, 0.9595], ["O", 0.3055, 0.1507, 0.9637], ["O", 0.3347, 0.1825, 0.66], ["O", 0.7738, 0.5159, 0.9098], ["O", 0.823, 0.1921, 0.6599], ["O", 0.0951, 0.1991, 0.8129], ["Ti", 0.836, 0.8507, 0.9364], ["Ti", 0.3337, 0.8506, 0.6856], ["Ti", 0.5014, 0.6593, 0.6902], ["O", 0.3666, 0.5217, 0.8177], ["Ti", 0.669, 0.1696, 0.9383], ["O", 0.7077, 0.9216, 0.8648], ["Be", 0.33, 0.0217, 0.9502], ["O", 0.9468, 0.8871, 0.8104], ["O", 0.9879, 0.326, 0.7085], ["Be", 0.0606, 0.3272, 0.885], ["Ti", 0.1948, 0.578, 0.9301], ["O", 0.1472, 0.6896, 0.813], ["O", 0.9683, 0.7638, 0.7174], ["O", 0.728, 0.112, 0.9088], ["O", 0.7067, 0.86, 0.964], ["Be", 0.1462, 0.5927, 0.6758], ["Be", 0.3047, 0.5014, 0.7498], ["Ti", 0.6758, 0.124, 0.7809], ["Ti", 0.5959, 0.3867, 0.893], ["O", 0.835, 0.0745, 0.7872], ["Be", 0.4948, 0.3317, 0.6736], ["O", 0.0289, 0.4848, 0.9639], ["O", 0.473, 0.8072, 0.8214], ["Ti", 0.848, 0.4868, 0.7648], ["O", 0.6323, 0.6536, 0.7161], ["O", 0.2932, 0.9871, 0.9149], ["O", 0.1653, 0.3324, 0.6611], ["O", 0.1377, 0.2993, 0.9644], ["O", 0.6224, 0.3719, 0.8513], ["O", 0.1699, 0.1645, 0.7088], ["Be", 0.4047, 0.4247, 0.7982], ["O", 0.821, 0.6562, 0.6624], ["Be", 0.8202, 0.0645, 0.8871], ["Ti", 0.171, 0.045, 0.891], ["Ti", 0.4619, 0.6905, 0.7919], ["O", 0.0169, 0.0039, 0.7591], ["O", 0.4963, 0.035, 0.9619], ["O", 0.9434, 0.1951, 0.868]]}, "structure_after_r2scan": {"lattice_angstrom": [[9.228, 5.328, 0.0], [-9.228, 5.328, 0.0], [0.0, 0.0, 43.961]], "sites_fractional": [["Si", 0.9964, 0.4955, 0.6222], ["Si", 0.167, 0.8335, 0.623], ["Si", 0.0024, 0.9985, 0.6245], ["Si", 0.1639, 0.3299, 0.623], ["Si", 0.3279, 0.6634, 0.6222], ["Si", 0.3315, 0.166, 0.6222], ["Si", 0.4978, 0.4959, 0.624], ["Si", 0.658, 0.8231, 0.6243], ["Si", 0.4961, 0.9958, 0.6229], ["Si", 0.6621, 0.3301, 0.6237], ["Si", 0.8307, 0.6628, 0.6248], ["Si", 0.8292, 0.1655, 0.6233], ["C", 0.1628, 0.6642, 0.6086], ["C", 0.332, 0.9998, 0.6086], ["C", 0.165, 0.1657, 0.6084], ["C", 0.3318, 0.4982, 0.6097], ["C", 0.4963, 0.8294, 0.6089], ["C", 0.498, 0.3318, 0.6087], ["C", 0.6648, 0.6621, 0.6095], ["C", 0.8294, 0.9951, 0.6119], ["C", 0.6624, 0.1635, 0.6091], ["C", 0.8304, 0.4966, 0.6096], ["C", 0.9976, 0.8297, 0.61], ["C", 0.9981, 0.3299, 0.6087], ["Si", 0.1658, 0.6664, 0.5659], ["Si", 0.3331, 0.0002, 0.5659], ["Si", 0.1663, 0.1666, 0.566], ["Si", 0.3333, 0.4996, 0.5663], ["Si", 0.4995, 0.8326, 0.5661], ["Si", 0.4998, 0.3333, 0.566], ["Si", 0.6664, 0.6657, 0.5665], ["Si", 0.8324, 0.9988, 0.5672], ["Si", 0.6656, 0.1661, 0.5662], ["Si", 0.8326, 0.4995, 0.5664], ["Si", 0.9994, 0.8324, 0.5667], ["Si", 0.9997, 0.3325, 0.566], ["C", 0.1667, 0.5, 0.5519], ["C", 0.3333, 0.8333, 0.5519], ["C", 0.1667, 1.0, 0.5519], ["C", 0.3333, 0.3333, 0.5519], ["C", 0.5, 0.6667, 0.5519], ["C", 0.5, 0.1667, 0.5519], ["C", 0.6667, 0.5, 0.5519], ["C", 0.8333, 0.8333, 0.5519], ["C", 0.6667, 1.0, 0.5519], ["C", 0.8333, 0.3333, 0.5519], ["C", 0.0, 0.6667, 0.5519], ["C", 0.0, 0.1667, 0.5519], ["Si", 0.1667, 0.5, 0.5088], ["Si", 0.3333, 0.8333, 0.5088], ["Si", 0.1667, 1.0, 0.5088], ["Si", 0.3333, 0.3333, 0.5088], ["Si", 0.5, 0.6667, 0.5088], ["Si", 0.5, 0.1667, 0.5088], ["Si", 0.6667, 0.5, 0.5088], ["Si", 0.8333, 0.8333, 0.5088], ["Si", 0.6667, 1.0, 0.5088], ["Si", 0.8333, 0.3333, 0.5088], ["Si", 0.0, 0.6667, 0.5088], ["Si", 0.0, 0.1667, 0.5088], ["C", 0.1667, 0.6667, 0.4945], ["C", 0.3333, 0.0, 0.4945], ["C", 0.1667, 0.1667, 0.4945], ["C", 0.3333, 0.5, 0.4945], ["C", 0.5, 0.8333, 0.4945], ["C", 0.5, 0.3333, 0.4945], ["C", 0.6667, 0.6667, 0.4945], ["C", 0.8333, 0.0, 0.4945], ["C", 0.6667, 0.1667, 0.4945], ["C", 0.8333, 0.5, 0.4945], ["C", 0.0, 0.8333, 0.4945], ["C", 0.0, 0.3333, 0.4945], ["Si", 0.1667, 0.6667, 0.4515], ["Si", 0.3333, 0.0, 0.4515], ["Si", 0.1667, 0.1667, 0.4515], ["Si", 0.3333, 0.5, 0.4515], ["Si", 0.5, 0.8333, 0.4515], ["Si", 0.5, 0.3333, 0.4515], ["Si", 0.6667, 0.6667, 0.4515], ["Si", 0.8333, 0.0, 0.4515], ["Si", 0.6667, 0.1667, 0.4515], ["Si", 0.8333, 0.5, 0.4515], ["Si", 0.0, 0.8333, 0.4515], ["Si", 0.0, 0.3333, 0.4515], ["C", 1.0, 0.5, 0.4374], ["C", 0.1667, 0.8333, 0.4374], ["C", 0.0, 0.0, 0.4374], ["C", 0.1667, 0.3333, 0.4374], ["C", 0.3333, 0.6667, 0.4374], ["C", 0.3333, 0.1667, 0.4374], ["C", 0.5, 0.5, 0.4374], ["C", 0.6667, 0.8333, 0.4374], ["C", 0.5, 1.0, 0.4374], ["C", 0.6667, 0.3333, 0.4374], ["C", 0.8333, 0.6667, 0.4374], ["C", 0.8333, 0.1667, 0.4374], ["Si", 1.0, 0.5, 0.3943], ["Si", 0.1667, 0.8333, 0.3943], ["Si", 0.0, 0.0, 0.3943], ["Si", 0.1667, 0.3333, 0.3943], ["Si", 0.3333, 0.6667, 0.3943], ["Si", 0.3333, 0.1667, 0.3943], ["Si", 0.5, 0.5, 0.3943], ["Si", 0.6667, 0.8333, 0.3943], ["Si", 0.5, 1.0, 0.3943], ["Si", 0.6667, 0.3333, 0.3943], ["Si", 0.8333, 0.6667, 0.3943], ["Si", 0.8333, 0.1667, 0.3943], ["C", 0.1667, 0.6667, 0.3799], ["C", 0.3333, 0.0, 0.3799], ["C", 0.1667, 0.1667, 0.3799], ["C", 0.3333, 0.5, 0.3799], ["C", 0.5, 0.8333, 0.3799], ["C", 0.5, 0.3333, 0.3799], ["C", 0.6667, 0.6667, 0.3799], ["C", 0.8333, 0.0, 0.3799], ["C", 0.6667, 0.1667, 0.3799], ["C", 0.8333, 0.5, 0.3799], ["C", 0.0, 0.8333, 0.3799], ["C", 0.0, 0.3333, 0.3799], ["H", 0.1667, 0.6667, 0.3556], ["H", 0.3333, 0.0, 0.3556], ["H", 0.1667, 0.1667, 0.3556], ["H", 0.3333, 0.5, 0.3556], ["H", 0.5, 0.8333, 0.3556], ["H", 0.5, 0.3333, 0.3556], ["H", 0.6667, 0.6667, 0.3556], ["H", 0.8333, 0.0, 0.3556], ["H", 0.6667, 0.1667, 0.3556], ["H", 0.8333, 0.5, 0.3556], ["H", 0.0, 0.8333, 0.3556], ["H", 0.0, 0.3333, 0.3556], ["Si", 0.0081, 0.5006, 0.0005], ["Si", 0.1699, 0.837, 0.0], ["Si", 0.002, 0.0027, 0.0007], ["Si", 0.1653, 0.3302, 0.0013], ["Si", 0.332, 0.6686, 0.9993], ["Si", 0.3322, 0.1684, 0.0007], ["Si", 0.5021, 0.5069, 0.9964], ["Si", 0.6737, 0.8383, 0.0002], ["Si", 0.5001, 0.0051, 0.0001], ["Si", 0.6727, 0.3401, 0.9995], ["Si", 0.8352, 0.6679, 0.0003], ["Si", 0.8369, 0.1723, 0.0012], ["C", 0.1682, 0.6704, 0.0145], ["C", 0.3351, 0.0029, 0.0149], ["C", 0.1683, 0.1674, 0.0157], ["C", 0.3339, 0.5015, 0.0129], ["C", 0.5025, 0.8368, 0.0124], ["C", 0.5027, 0.338, 0.012], ["C", 0.6683, 0.6685, 0.0139], ["C", 0.8367, 0.0055, 0.0148], ["C", 0.668, 0.1702, 0.0138], ["C", 0.8391, 0.5029, 0.0139], ["C", 0.0014, 0.8348, 0.0139], ["C", 0.0023, 0.3345, 0.0159], ["Si", 0.1665, 0.6671, 0.0573], ["Si", 0.3336, 0.0003, 0.0575], ["Si", 0.1667, 0.1666, 0.0578], ["Si", 0.3337, 0.5002, 0.0565], ["Si", 0.5002, 0.8338, 0.0566], ["Si", 0.5006, 0.3346, 0.0563], ["Si", 0.6664, 0.6665, 0.0568], ["Si", 0.8342, 0.0012, 0.0574], ["Si", 0.6666, 0.1672, 0.0572], ["Si", 0.8345, 0.5005, 0.0571], ["Si", 0.0001, 0.8333, 0.0571], ["Si", 0.0004, 0.3334, 0.058], ["C", 0.1667, 0.5, 0.0715], ["C", 0.3333, 0.8333, 0.0715], ["C", 0.1667, 1.0, 0.0715], ["C", 0.3333, 0.3333, 0.0715], ["C", 0.5, 0.6667, 0.0715], ["C", 0.5, 0.1667, 0.0715], ["C", 0.6667, 0.5, 0.0715], ["C", 0.8333, 0.8333, 0.0715], ["C", 0.6667, 1.0, 0.0715], ["C", 0.8333, 0.3333, 0.0715], ["C", 0.0, 0.6667, 0.0715], ["C", 0.0, 0.1667, 0.0715], ["Si", 0.1667, 0.5, 0.1145], ["Si", 0.3333, 0.8333, 0.1145], ["Si", 0.1667, 1.0, 0.1145], ["Si", 0.3333, 0.3333, 0.1145], ["Si", 0.5, 0.6667, 0.1145], ["Si", 0.5, 0.1667, 0.1145], ["Si", 0.6667, 0.5, 0.1145], ["Si", 0.8333, 0.8333, 0.1145], ["Si", 0.6667, 1.0, 0.1145], ["Si", 0.8333, 0.3333, 0.1145], ["Si", 0.0, 0.6667, 0.1145], ["Si", 0.0, 0.1667, 0.1145], ["C", 0.1667, 0.6667, 0.1289], ["C", 0.3333, 0.0, 0.1289], ["C", 0.1667, 0.1667, 0.1289], ["C", 0.3333, 0.5, 0.1289], ["C", 0.5, 0.8333, 0.1289], ["C", 0.5, 0.3333, 0.1289], ["C", 0.6667, 0.6667, 0.1289], ["C", 0.8333, 0.0, 0.1289], ["C", 0.6667, 0.1667, 0.1289], ["C", 0.8333, 0.5, 0.1289], ["C", 0.0, 0.8333, 0.1289], ["C", 0.0, 0.3333, 0.1289], ["Si", 0.1667, 0.6667, 0.1718], ["Si", 0.3333, 0.0, 0.1718], ["Si", 0.1667, 0.1667, 0.1718], ["Si", 0.3333, 0.5, 0.1718], ["Si", 0.5, 0.8333, 0.1718], ["Si", 0.5, 0.3333, 0.1718], ["Si", 0.6667, 0.6667, 0.1718], ["Si", 0.8333, 0.0, 0.1718], ["Si", 0.6667, 0.1667, 0.1718], ["Si", 0.8333, 0.5, 0.1718], ["Si", 0.0, 0.8333, 0.1718], ["Si", 0.0, 0.3333, 0.1718], ["C", 1.0, 0.5, 0.186], ["C", 0.1667, 0.8333, 0.186], ["C", 0.0, 0.0, 0.186], ["C", 0.1667, 0.3333, 0.186], ["C", 0.3333, 0.6667, 0.186], ["C", 0.3333, 0.1667, 0.186], ["C", 0.5, 0.5, 0.186], ["C", 0.6667, 0.8333, 0.186], ["C", 0.5, 1.0, 0.186], ["C", 0.6667, 0.3333, 0.186], ["C", 0.8333, 0.6667, 0.186], ["C", 0.8333, 0.1667, 0.186], ["Si", 1.0, 0.5, 0.2291], ["Si", 0.1667, 0.8333, 0.2291], ["Si", 0.0, 0.0, 0.2291], ["Si", 0.1667, 0.3333, 0.2291], ["Si", 0.3333, 0.6667, 0.2291], ["Si", 0.3333, 0.1667, 0.2291], ["Si", 0.5, 0.5, 0.2291], ["Si", 0.6667, 0.8333, 0.2291], ["Si", 0.5, 1.0, 0.2291], ["Si", 0.6667, 0.3333, 0.2291], ["Si", 0.8333, 0.6667, 0.2291], ["Si", 0.8333, 0.1667, 0.2291], ["C", 0.1667, 0.6667, 0.2434], ["C", 0.3333, 0.0, 0.2434], ["C", 0.1667, 0.1667, 0.2434], ["C", 0.3333, 0.5, 0.2434], ["C", 0.5, 0.8333, 0.2434], ["C", 0.5, 0.3333, 0.2434], ["C", 0.6667, 0.6667, 0.2434], ["C", 0.8333, 0.0, 0.2434], ["C", 0.6667, 0.1667, 0.2434], ["C", 0.8333, 0.5, 0.2434], ["C", 0.0, 0.8333, 0.2434], ["C", 0.0, 0.3333, 0.2434], ["H", 0.1667, 0.6667, 0.2678], ["H", 0.3333, 0.0, 0.2678], ["H", 0.1667, 0.1667, 0.2678], ["H", 0.3333, 0.5, 0.2678], ["H", 0.5, 0.8333, 0.2678], ["H", 0.5, 0.3333, 0.2678], ["H", 0.6667, 0.6667, 0.2678], ["H", 0.8333, 0.0, 0.2678], ["H", 0.6667, 0.1667, 0.2678], ["H", 0.8333, 0.5, 0.2678], ["H", 0.0, 0.8333, 0.2678], ["H", 0.0, 0.3333, 0.2678], ["O", 0.0014, 0.4917, 0.6598], ["O", 0.3879, 0.9672, 0.7205], ["O", 0.3042, 0.6343, 0.7677], ["O", 0.0904, 0.8085, 0.8567], ["O", 0.3547, 0.5721, 0.913], ["Be", 0.0351, 0.6491, 0.7225], ["O", 0.8659, 0.4904, 0.7128], ["O", 0.6211, 0.7819, 0.6607], ["O", 0.0694, 0.415, 0.816], ["O", 0.3622, 0.1538, 0.8693], ["O", 0.1679, 0.1663, 0.9145], ["Be", 0.746, 0.8048, 0.8845], ["O", 0.0343, 0.0115, 0.6604], ["O", 0.2059, 0.3923, 0.8672], ["Be", 0.3334, 0.4538, 0.8902], ["O", 0.6405, 0.1055, 0.8207], ["Ti", 0.8369, 0.3174, 0.6886], ["Be", 0.9678, 0.8577, 0.8471], ["Be", 0.6111, 0.5919, 0.7525], ["O", 0.868, 0.9605, 0.9068], ["Be", 0.1778, 0.1049, 0.6757], ["O", 0.4935, 0.304, 0.7089], ["O", 0.9277, 0.5182, 0.8578], ["O", 0.0377, 0.609, 0.7583], ["O", 0.4476, 0.4939, 0.7666], ["O", 0.6988, 0.3566, 0.9615], ["O", 0.469, 0.4378, 0.8974], ["O", 0.1908, 0.8396, 0.6599], ["Be", 0.7737, 0.5124, 0.9459], ["Ti", 0.143, 0.0452, 0.7977], ["O", 0.836, 0.7393, 0.8667], ["O", 0.0189, 0.8383, 0.9141], ["Ti", 0.8057, 0.6273, 0.7036], ["Be", 0.4219, 0.2011, 0.7815], ["O", 0.6572, 0.7412, 0.7758], ["Ti", 0.0125, 0.275, 0.7859], ["Ti", 0.1572, 0.326, 0.7019], ["O", 0.1249, 0.6777, 0.9114], ["O", 0.5586, 0.9437, 0.7632], ["Be", 0.1694, 0.6464, 0.7796], ["O", 0.1699, 0.6731, 0.7046], ["O", 0.4919, 0.4807, 0.6619], ["O", 0.4118, 0.2789, 0.8103], ["Be", 0.175, 0.8156, 0.8277], ["Ti", 0.5174, 0.171, 0.7256], ["O", 0.8339, 0.6606, 0.9625], ["O", 0.5584, 0.2065, 0.7682], ["O", 0.278, 0.1348, 0.7635], ["O", 0.1943, 0.8585, 0.963], ["Ti", 0.5713, 0.9464, 0.8475], ["Be", 0.1562, 0.0947, 0.7401], ["Be", 0.1547, 0.1577, 0.9505], ["Be", 0.4756, 0.8908, 0.7338], ["Be", 0.0283, 0.1435, 0.8472], ["O", 0.1514, 0.3403, 0.7578], ["Be", 0.0043, 0.3221, 0.9505], ["O", 0.8423, 0.1966, 0.9633], ["O", 0.8463, 0.4801, 0.8067], ["O", 0.6482, 0.3307, 0.6609], ["Be", 0.2125, 0.4376, 0.834], ["O", 0.2384, 0.9629, 0.8108], ["O", 0.3089, 0.6573, 0.6604], ["Be", 0.7819, 0.4451, 0.8391], ["O", 0.3149, 0.6699, 0.9627], ["O", 0.687, 0.1924, 0.7143], ["O", 0.5555, 0.2089, 0.9112], ["Be", 0.4552, 0.2524, 0.8427], ["O", 0.0081, 0.0069, 0.9633], ["O", 0.4804, 0.9748, 0.6599], ["O", 0.7282, 0.5427, 0.7552], ["O", 0.8529, 0.2923, 0.7696], ["Be", 0.5109, 0.5833, 0.9269], ["Be", 0.0094, 0.5302, 0.8247], ["Be", 0.4244, 0.0704, 0.8909], ["O", 0.6671, 0.7074, 0.9139], ["O", 0.059, 0.0239, 0.8571], ["Be", 0.1507, 0.8241, 0.9278], ["O", 0.0528, 0.3773, 0.9167], ["Ti", 0.8429, 0.9002, 0.78], ["O", 0.3212, 0.4941, 0.7132], ["O", 0.4688, 0.7888, 0.709], ["O", 0.4603, 0.9673, 0.8727], ["Ti", 0.9586, 0.6734, 0.8843], ["O", 0.5077, 0.5199, 0.9598], ["O", 0.3037, 0.147, 0.9636], ["O", 0.3351, 0.1798, 0.66], ["O", 0.7779, 0.5109, 0.9103], ["O", 0.8246, 0.1891, 0.6598], ["O", 0.0947, 0.1874, 0.8135], ["Ti", 0.8325, 0.8419, 0.9373], ["Ti", 0.3348, 0.8455, 0.6852], ["Ti", 0.5034, 0.6533, 0.6897], ["O", 0.3637, 0.5067, 0.8178], ["Ti", 0.6684, 0.1631, 0.9387], ["O", 0.7043, 0.9102, 0.8652], ["Be", 0.3288, 0.0178, 0.9506], ["O", 0.9435, 0.8784, 0.8106], ["O", 0.9902, 0.3243, 0.7085], ["Be", 0.0572, 0.3163, 0.8854], ["Ti", 0.1939, 0.5712, 0.9306], ["O", 0.1443, 0.6762, 0.8126], ["O", 0.9683, 0.7577, 0.7179], ["O", 0.7239, 0.0989, 0.9096], ["O", 0.7043, 0.8541, 0.9639], ["Be", 0.1471, 0.5905, 0.6755], ["Be", 0.3039, 0.49, 0.7498], ["Ti", 0.6748, 0.114, 0.7812], ["Ti", 0.5993, 0.382, 0.8935], ["O", 0.8346, 0.0631, 0.7873], ["Be", 0.4955, 0.3274, 0.6735], ["O", 0.0279, 0.4815, 0.9637], ["O", 0.4693, 0.793, 0.8215], ["Ti", 0.8457, 0.4749, 0.765], ["O", 0.6328, 0.6455, 0.7163], ["O", 0.2934, 0.9818, 0.9152], ["O", 0.1658, 0.3301, 0.6608], ["O", 0.1367, 0.2962, 0.9644], ["O", 0.6237, 0.3643, 0.8519], ["O", 0.1685, 0.1574, 0.7087], ["Be", 0.4039, 0.4118, 0.7982], ["O", 0.8226, 0.6548, 0.6621], ["Be", 0.817, 0.0539, 0.8876], ["Ti", 0.1699, 0.038, 0.8915], ["Ti", 0.4597, 0.676, 0.7922], ["O", 0.0171, 0.9941, 0.7592], ["O", 0.4942, 0.0317, 0.962], ["O", 0.94, 0.1838, 0.8683]]}, "definitions": "The barrier for holes is the channel's valence edge less the insulator's, and that for electrons is the insulator's conduction edge less the channel's. By our own rule, the glass's valence edge passes over one filled level for every 20 anions, which in oxides usually puts it 0.2 to 0.7 eV under the highest, and with nitrogen can put it further. Its conduction edge passes over up to as many empty levels that are spread over fewer than ten atoms.", "run_times": ["r²SCAN and HSE06 on the channel's crystal (8 atoms): 8 s on 16 vCPUs (Intel Xeon).", "melt, quench and vibrations of the glass with PET-MAD, 6 runs (120 atoms): 2,439 to 3,404 s each on 4 vCPUs (AMD EPYC).", "r²SCAN relaxation of the glass in the DFT code, 6 runs (120 atoms): 126 to 853 s each on 16 vCPUs (AMD EPYC, Intel Xeon).", "levels of the glass in the DFT code, once with HSE06 and twice with dielectric-dependent PBE0, 6 runs (120 atoms): 189 to 798 s each on 16 vCPUs (AMD EPYC, Intel Xeon).", "melt and quench of the insulator on the channel with PET-MAD, 10 runs (295 atoms): 785 to 1,847 s each on 16 vCPUs (AMD EPYC, Intel Xeon).", "r²SCAN relaxation of the stack in the DFT code, 10 runs (391 atoms): 169 to 336 s each on 16 vCPUs (AMD EPYC, Intel Xeon)."]}